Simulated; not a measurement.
{"material": "amorphous Hf₄₈La₂₃Al₂₂Ta₇ oxide", "family": "amorphous high-κ oxides", "design": {"base": "Hf", "second": "Ta", "second_percent": 7, "third": "Al", "third_percent": 22, "fourth": "La", "fourth_percent": 23, "nitrogen": 0}, "nominal_atomic_percent": {"Al": 7.83, "Hf": 17.08, "La": 8.19, "O": 64.41, "Ta": 2.49}, "method": "One cell of this glass, which learned potentials quenched from the melt and DFT then relaxed. One cell's values scatter about the glass's. Springs kept the hot anions from pairing. So fast a quench leaves more disorder than a real glass has, and the composition may really crystallise or unmix. VASP then calculated the cells in r²SCAN+rVV10 at one k-point, without spin. A cell counts as relaxed if no force is over 0.15 eV/Å. A learned potential proposes how the ions follow a strain or a field, and directions in which it slides are pinned. That can leave one cell's modulus a fifth too high. The moduli are Voigt's averages, an upper bound. Neighbours are counted within 1.32 times the cation's usual distance to its three nearest anions, and their means are over the cations. The mean bond length averages each kind of bond's median. The formation energy is from the elements' crystals and molecules, whose runs had their own cutoff and k-meshes, with no correction. The electrons' responses are plain r²SCAN's. The spectrum is of independent electrons on a finer mesh, with the empty bands raised by HSE06's shift. Tauc's line is fitted where α is 30,000 to 200,000 per cm, and no gap is given where it ends well below the cells' lowest transitions. The index is at 633 nm, from ε∞ in a finite field, with that spectrum's dispersion.", "check_against_measurements": {"summary": "Against measurements on dense films and bulk glasses of oxides and oxynitrides, this method's mean error, and its root-mean-square error in a change, were: density 1% low and 5% (45 cases); Young's modulus 18% low and 21% (29 cases); index 1% high and 3% (34 cases); dielectric constant κ 3% low and 37% (76 cases); Tauc gap 13% low and 23% (31 cases, and 1 with no value). Over amorphous materials of all sorts, they were 1% high and 2% for 50 bond lengths, and 1% high and 13% for 53 coordination numbers. No formation energy or thermal conductivity was compared.", "properties": {"density": {"bar": "met", "least_change_taken_as_resolved": "12%"}, "Young's modulus": {"bar": "missed, with an error in a change of 21% (23% among films), against a bar of 11% and 64% for predicting no change", "least_change_taken_as_resolved": "26%"}, "refractive index": {"bar": "missed, with an error in a change of 4.1% among films, against a bar of 3.5% and 19% for predicting no change", "least_change_taken_as_resolved": "7%"}, "dielectric constant κ": {"bar": "missed, with an error in a change of 37% (45% among films), against a bar of 15% and 90% for predicting no change", "least_change_taken_as_resolved": "57%"}, "Tauc gap": {"bar": "missed, with an error in a change of 23%, against a bar of 9% and 39% for predicting no change", "least_change_taken_as_resolved": "26%"}, "mean bond length": {"bar": "missed, with an error in a change of 2.7% among films, against a bar of 2% and 22% for predicting no change", "least_change_taken_as_resolved": "4%"}, "mean coordination number": {"bar": "missed, with an error in a change of 13% (15% among films), against a bar of 10% and 69% for predicting no change", "least_change_taken_as_resolved": "17%"}}}, "atoms_in_the_cell": {"Al": 8, "Hf": 17, "La": 8, "O": 63, "Ta": 2}, "density_g_per_cm3": 7.072, "youngs_modulus_gpa": 116.873, "mean_coordination": 5.886, "mean_bond_length_angstrom": 2.146, "formation_energy_ev_per_atom": -3.592, "bulk_modulus_gpa": 91.873, "shear_modulus_gpa": 45.371, "failures": [], "structure_from_the_learned_potential": {"cubic_cell_side_angstrom": 11.051, "positions_angstrom": {"Al": [[0.445, 6.761, 9.22], [4.316, 5.22, 10.168], [0.887, 9.204, 10.117], [6.727, 4.374, 6.977], [1.017, 1.369, 6.583], [8.112, 2.473, 8.111], [3.43, 2.497, 1.841], [10.406, 7.512, 4.843]], "Hf": [[9.862, 4.24, 5.612], [4.209, 10.467, 0.136], [5.302, 9.746, 5.61], [8.354, 3.128, 2.512], [1.589, 5.6, 6.49], [9.045, 1.358, 10.836], [1.045, 4.492, 0.612], [4.857, 6.935, 6.932], [0.383, 3.468, 8.559], [3.01, 7.717, 4.272], [1.828, 1.04, 10.229], [2.502, 7.353, 1.182], [1.158, 9.099, 6.739], [6.722, 10.708, 8.124], [5.698, 2.232, 10.782], [5.795, 7.829, 10.201], [9.785, 6.015, 2.112]], "La": [[9.304, 0.11, 5.402], [8.347, 7.757, 7.223], [8.264, 5.056, 10.449], [7.475, 10.503, 2.323], [0.238, 10.751, 2.05], [5.611, 5.379, 2.334], [3.866, 2.427, 7.759], [5.835, 1.959, 4.709]], "O": [[1.1, 9.882, 8.535], [10.571, 9.27, 0.175], [2.156, 8.722, 2.698], [4.764, 3.357, 1.171], [9.622, 4.248, 3.619], [5.17, 0.353, 6.859], [7.321, 9.787, 6.101], [5.505, 9.872, 9.77], [8.447, 10.57, 0.13], [8.24, 9.58, 8.829], [7.083, 1.349, 9.42], [10.094, 7.802, 9.057], [4.226, 8.395, 0.505], [7.537, 2.838, 0.465], [8.161, 3.537, 6.36], [7.169, 8.474, 0.546], [5.031, 7.859, 4.865], [3.379, 6.126, 5.781], [1.337, 7.169, 7.727], [7.901, 5.226, 1.82], [5.62, 10.692, 3.94], [2.913, 5.49, 0.159], [3.646, 2.348, 3.58], [11.009, 0.818, 10.814], [9.525, 10.248, 3.297], [7.212, 3.953, 8.607], [2.4, 2.096, 5.781], [9.547, 2.685, 9.187], [3.532, 6.485, 2.759], [10.708, 2.477, 6.566], [0.99, 4.372, 4.901], [5.585, 0.597, 0.998], [0.794, 6.204, 1.696], [0.58, 1.547, 3.736], [4.701, 3.612, 9.6], [10.149, 4.136, 1.011], [2.196, 4.221, 7.776], [3.05, 9.157, 5.88], [5.713, 5.894, 0.031], [7.946, 1.506, 3.846], [6.557, 3.63, 3.355], [9.799, 7.566, 3.261], [1.484, 7.586, 10.395], [6.575, 6.066, 6.674], [1.946, 3.485, 2.177], [4.503, 6.498, 8.889], [1.122, 7.324, 5.087], [7.551, 7.157, 9.424], [5.334, 3.533, 6.414], [9.34, 1.475, 1.712], [7.967, 1.017, 7.152], [5.651, 8.639, 7.524], [2.785, 1.082, 1.076], [9.473, 6.227, 5.601], [1.482, 1.599, 8.26], [2.15, 10.126, 10.943], [10.227, 8.792, 6.05], [1.548, 3.037, 10.324], [9.35, 6.939, 0.394], [10.797, 4.961, 7.326], [3.984, 1.014, 9.826], [0.162, 5.141, 9.82], [0.629, 10.886, 5.979]], "Ta": [[1.801, 2.82, 4.087], [8.846, 8.647, 10.516]]}}, "structure_relaxed_by_dft": {"cubic_cell_side_angstrom": 11.04, "positions_angstrom": {"Al": [[0.436, 6.748, 9.205], [4.311, 5.211, 10.145], [0.872, 9.188, 10.116], [6.726, 4.377, 6.979], [1.025, 1.37, 6.563], [8.099, 2.469, 8.106], [3.429, 2.484, 1.84], [10.391, 7.51, 4.847]], "Hf": [[9.853, 4.24, 5.605], [4.2, 10.455, 0.154], [5.279, 9.744, 5.617], [8.361, 3.132, 2.493], [1.588, 5.595, 6.488], [9.038, 1.36, 10.812], [1.049, 4.475, 0.598], [4.855, 6.924, 6.907], [0.393, 3.457, 8.545], [2.997, 7.712, 4.271], [1.818, 1.006, 10.199], [2.489, 7.343, 1.177], [1.156, 9.093, 6.753], [6.707, 10.698, 8.124], [5.687, 2.23, 10.767], [5.769, 7.827, 10.154], [9.792, 6.005, 2.113]], "La": [[9.307, 0.127, 5.406], [8.326, 7.769, 7.212], [8.26, 5.06, 10.438], [7.485, 10.518, 2.314], [0.254, 10.732, 2.053], [5.606, 5.374, 2.309], [3.862, 2.403, 7.755], [5.853, 1.964, 4.71]], "O": [[1.125, 9.901, 8.55], [10.556, 9.259, 0.19], [2.138, 8.715, 2.691], [4.754, 3.349, 1.155], [9.607, 4.272, 3.615], [5.143, 0.36, 6.86], [7.305, 9.777, 6.113], [5.493, 9.874, 9.76], [8.442, 10.558, 0.121], [8.227, 9.585, 8.819], [7.088, 1.347, 9.41], [10.091, 7.807, 9.046], [4.215, 8.376, 0.485], [7.53, 2.84, 0.461], [8.156, 3.535, 6.364], [7.139, 8.473, 0.531], [5.023, 7.854, 4.877], [3.376, 6.117, 5.765], [1.351, 7.166, 7.73], [7.904, 5.212, 1.807], [5.627, 10.687, 3.95], [2.915, 5.48, 0.156], [3.66, 2.361, 3.576], [10.989, 0.805, 10.803], [9.527, 10.236, 3.313], [7.203, 3.946, 8.608], [2.407, 2.092, 5.766], [9.546, 2.679, 9.169], [3.529, 6.489, 2.758], [10.706, 2.48, 6.553], [0.981, 4.376, 4.897], [5.589, 0.602, 1.001], [0.798, 6.182, 1.702], [0.57, 1.549, 3.735], [4.693, 3.605, 9.576], [10.14, 4.107, 1.017], [2.199, 4.21, 7.765], [3.045, 9.149, 5.884], [5.717, 5.882, 0.005], [7.965, 1.515, 3.861], [6.553, 3.615, 3.328], [9.789, 7.551, 3.265], [1.464, 7.567, 10.393], [6.586, 6.068, 6.674], [1.944, 3.467, 2.161], [4.49, 6.487, 8.867], [1.116, 7.317, 5.087], [7.548, 7.164, 9.408], [5.327, 3.541, 6.418], [9.307, 1.456, 1.708], [7.936, 1.029, 7.129], [5.638, 8.628, 7.54], [2.786, 1.063, 1.075], [9.466, 6.223, 5.61], [1.479, 1.591, 8.243], [2.14, 10.098, 10.955], [10.224, 8.787, 6.059], [1.534, 3.005, 10.315], [9.338, 6.94, 0.401], [10.787, 4.962, 7.321], [3.981, 1.006, 9.82], [0.164, 5.129, 9.809], [0.643, 10.871, 5.973]], "Ta": [[1.802, 2.826, 4.076], [8.827, 8.642, 10.512]]}}, "run_times": ["melt and quench on the learned potential PET-MAD-S 1.6 (with VASP's single points, to correct its pressure), 6 runs (98 to 104 atoms): 5,540 to 8,037 s each on 4 vCPUs (AMD EPYC).", "r²SCAN+rVV10 relaxation in VASP, 6 runs (98 to 104 atoms): 423 to 3,026 s each on 16 vCPUs (AMD EPYC, Intel Xeon).", "r²SCAN response to a field in VASP, 4 runs (98 to 104 atoms): 2,565 to 3,444 s each on 16 vCPUs (AMD EPYC).", "r²SCAN+rVV10 force constants in VASP, 4 runs (98 to 104 atoms): 784 to 1,328 s each on 16 vCPUs (AMD EPYC).", "r²SCAN+rVV10 elastic constants in VASP, 5 runs (98 to 104 atoms): 1,528 to 2,928 s each on 16 vCPUs (AMD EPYC, Intel Xeon).", "HSE06 levels in VASP, 4 runs (98 to 104 atoms): 422 to 1,219 s each on 16 vCPUs (AMD EPYC).", "r²SCAN optical spectrum in VASP, 4 runs (98 to 104 atoms): 722 to 1,254 s each on 16 vCPUs (AMD EPYC, Intel Xeon).", "r²SCAN+rVV10 elastic constants in VASP, with no result: 2,025 s on 16 vCPUs (AMD EPYC)."]}